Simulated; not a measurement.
{"formula": "Ba2DyCu4O8", "space_group": "Cmmm", "property": "magnetic ground state among collinear orders", "method": {"name": "r²SCAN", "program": "our DFT code", "known_error": "On oxides and halides that come out as metals without a U in our tests, it told rightly whether a magnet has a net moment or is an antiferromagnet in 25 of 44, and gave moments to 32 of 38 that have no magnetic order. Its competing phases and elements may have used one too. Put on one zero, their energies agreed within 0.13 meV per atom in nine of ten, but about one magnetic run in fifty ended in another state."}, "notes": ["The moments are spins alone, and a site's is that within a sphere whose radius is about 0.4 of its atom's shortest bond.", "A label such as Cu2 counts that element's sites, in the structure's order.", "Dy is calculated as trivalent, with its 4f electrons held in the core, so their moment and levels are left out. Its PAW file is pslibrary's, regenerated with an added f projector that was set by agreement with VASP.", "Without a U, r²SCAN can turn an insulating oxide or halide with moments into a metal.", "r²SCAN can give a metal moments that are too large, or that the real one lacks, and can choose the wrong order."], "caution": "Some of these results are doubtful; see the notes after them.", "values": {"magnetic_order_without_4f_moments": "antiferromagnetic", "kind_of_order_is_decided_in_this_method": true, "net_moment_without_4f_moments_μB_per_formula_unit": 0.0, "site_moments_without_4f_moments_μB": {"Cu2": [0.47, -0.47]}, "list_of_orders": [{"order": "the ground state's order (spins opposed in all of the Cu2–Cu2 pairs at 3.85 Å)", "energy_meV_per_magnetic_atom": -38}, {"order": "parallel spins (0.2 μB on Cu)", "energy_meV_per_magnetic_atom": 0}]}, "structure": {"cell": {"a": 3.852, "b": 27.091, "c": 3.855}, "sites": [["Ba", "4i", 0, 0.1351, 0], ["Dy", "2a", 0, 0, 0], ["Cu", "4j", 0, 0.2872, 0.5], ["Cu", "4j", 0, 0.4392, 0.5], ["O", "4i", 0, 0.4474, 0], ["O", "4j", 0, 0.0523, 0.5], ["O", "4j", 0, 0.2182, 0.5], ["O", "4j", 0, 0.3544, 0.5]], "relaxed_in": "r²SCAN", "starting_structure": "a calculated one from the Materials Project"}, "ground_state": {"method": "r²SCAN", "program": "our DFT code", "energy_above_hull_meV_per_atom": 0}, "notes_on_the_results": {"notes": ["By their coarse meshes of k-points, the list's energies can be several meV off.", "Spins are parallel out to 3.29 Å, and opposed in all of the Cu2–Cu2 pairs at 3.85 Å and in all at 5.07 Å. The spins form alternating (111) layers, 2.7 Å apart. The pairs that O bridges at over 140° are Cu–O–Cu at 3.85 Å (166 to 167°), all opposed.", "This is the lowest state found from ten collinear starts. The list's distances and energies, per magnetic atom, are from rougher runs with fewer k-points, on the structure relaxed from parallel spins. With the two compared states relaxed and with the full k-points, this state lies 40 meV per magnetic atom below parallel spins. The atoms that count as magnetic here are half of the Cu."]}}